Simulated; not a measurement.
{"formula": "Ba4SeS3", "space_group": "Cmmm", "property": "phonon spectrum", "method": {"name": "harmonic phonons by finite displacements in r²SCAN+rVV10", "program": "The DFT code for the forces and phonopy 4.13 for the interpolation, with our own scripts for the force constants and sums", "known_error": "In our tests of r²SCAN on insulators without moments, the highest optical frequency at Γ, without any longitudinal shift, was typically 1.3% from the measured one (91 crystals) and the entropy at 298 K 1.2% (62), with nine in ten within about 6 and 4%, but one soft polar mode was 30% too low."}, "notes": ["The force constants are from frozen waves at 8 distinct wavevectors, on a superlattice that is at least 18 Å across.", "The LO–TO splitting is from Born charges and ε∞ found by perturbation theory with r²SCAN.", "The optical frequencies at Γ are without the shift of the longitudinal modes.", "The sums over the modes are given whether or not the crystal survives to each temperature, and leave out anharmonicity and thermal expansion.", "An instability between the calculated wavevectors could be missed, as could a weak one to a uniform strain.", "The Debye temperature is that of a Debye spectrum with the same mean frequency, and can lie far from the usual one, which rests on the sound waves.", "The dispersion's lines are in the reciprocal axes of the conventional cell, and run from Γ up to the wave that doubles the primitive cell. A point with * is interpolated, which is least sure for the lowest branches, and can make a real mode imaginary. At ζ = 0 the longitudinal modes have their shift for that direction.", "Wavevectors q are in the reciprocal axes of the conventional cell. After ≡ comes the shortest equivalent one.", "The remaining notes are on the crystal's structure and ground state.", "The gap in r²SCAN+rVV10 is typically 20 to 30% too narrow, by our tests."], "values": {"has_imaginary_modes": false, "highest_frequency_cm-1": 246, "optical_frequencies_at_gamma_cm-1": [61, 61, 69, 71, 81, 82, 98, 119, 126, 126, 130, 136, 148, 148, 155, 163, 165, 168, 175, 209, 218], "highest_longitudinal_frequency_at_gamma_cm-1": 246, "frequencies_at_zone_boundary_cm-1": {"q = (1, 0, 0) ≡ (0, 1, 0)": [43, 43, 45, 45, 68, 69, 71, 80, 95, 102, 110, 117, 119, 131, 136, 151, 151, 160, 161, 168, 197, 203, 215, 219], "q = (1/2, 1/2, 0)": [53, 53, 55, 55, 67, 73, 80, 81, 85, 87, 105, 110, 120, 126, 140, 156, 156, 160, 169, 170, 180, 205, 217, 242], "q = (1, 0, 1/2)": [59, 61, 61, 62, 69, 71, 81, 82, 99, 99, 125, 125, 130, 130, 136, 152, 160, 161, 163, 168, 171, 177, 213, 217], "q = (1/2, 1/2, 1/2)": [67, 67, 69, 73, 80, 81, 84, 87, 99, 109, 109, 111, 125, 130, 133, 160, 164, 165, 166, 174, 174, 192, 203, 207], "q = (0, 0, 1/2)": [67, 69, 71, 81, 82, 82, 86, 87, 89, 99, 110, 117, 125, 128, 136, 160, 161, 167, 167, 174, 180, 181, 204, 216]}, "dispersion_cm-1": {"(ζ, 0, 0)": {"ζ = 0": [0, 0, 0, 61, 61, 69, 71, 81, 82, 98, 119, 125, 130, 132, 136, 148, 155, 162, 163, 168, 175, 201, 218, 246], "ζ = 1/4*": [21, 28, 38, 64, 68, 69, 73, 77, 81, 96, 120, 122, 124, 126, 139, 150, 156, 161, 166, 169, 174, 206, 219, 244], "ζ = 1/2*": [39, 51, 60, 63, 66, 70, 74, 75, 91, 95, 106, 109, 120, 128, 139, 154, 157, 159, 169, 169, 177, 214, 216, 238], "ζ = 3/4*": [50, 50, 54, 55, 55, 65, 79, 81, 96, 97, 103, 113, 120, 131, 134, 152, 158, 159, 162, 168, 189, 208, 218, 225], "ζ = 1": [43, 43, 45, 45, 68, 69, 71, 80, 95, 102, 110, 117, 119, 131, 136, 151, 151, 160, 161, 168, 197, 203, 215, 219]}, "(0, ζ, 0)": {"ζ = 0": [0, 0, 0, 61, 61, 69, 71, 81, 82, 100, 119, 126, 130, 132, 136, 148, 148, 163, 165, 168, 174, 209, 214, 245], "ζ = 1/4*": [13, 13, 30, 59, 60, 70, 71, 80, 81, 102, 119, 126, 128, 129, 137, 148, 148, 163, 164, 168, 177, 207, 215, 243], "ζ = 1/2*": [25, 25, 56, 56, 57, 70, 71, 76, 81, 107, 119, 120, 122, 128, 136, 149, 149, 162, 163, 168, 183, 203, 216, 236], "ζ = 3/4*": [35, 36, 51, 51, 69, 70, 71, 80, 81, 107, 113, 118, 119, 130, 136, 150, 150, 161, 162, 168, 194, 199, 217, 226], "ζ = 1": [43, 43, 45, 45, 68, 69, 71, 80, 95, 102, 110, 117, 119, 131, 136, 151, 151, 160, 161, 168, 197, 203, 215, 219]}, "(0, 0, ζ)": {"ζ = 0": [0, 0, 0, 61, 61, 69, 71, 81, 82, 98, 125, 125, 126, 130, 136, 148, 155, 163, 164, 165, 175, 209, 218, 242], "ζ = 1/8*": [20, 28, 38, 64, 70, 72, 74, 82, 82, 96, 124, 125, 126, 126, 135, 149, 156, 164, 165, 170, 174, 207, 214, 240], "ζ = 1/4*": [38, 50, 71, 72, 73, 80, 81, 84, 91, 96, 115, 116, 124, 127, 136, 154, 159, 165, 165, 170, 185, 200, 204, 233], "ζ = 3/8*": [54, 65, 77, 78, 81, 81, 84, 85, 97, 101, 105, 113, 124, 127, 136, 159, 160, 166, 167, 168, 189, 189, 197, 223], "ζ = 1/2": [67, 69, 71, 81, 82, 82, 86, 87, 89, 99, 110, 117, 125, 128, 136, 160, 161, 167, 167, 174, 180, 181, 204, 216]}}, "density_of_states": {"bin_width_cm-1": 20, "percent_of_modes": [0, 1, 6, 20, 11, 11, 13, 7, 16, 5, 7, 2, 0]}, "mean_frequency_cm-1": 124, "mean_frequency_by_element_cm-1": {"Ba": 89, "Se": 116, "S": 173}, "debye_temperature_of_the_mean_frequency_K": 237, "widest_gap_cm-1": 8, "branch_groups": [{"branches": 15, "range_cm-1": [0, 140], "kinetic_energy_percent": {"Ba": 76, "Se": 19}}, {"branches": 9, "range_cm-1": [148, 246], "kinetic_energy_percent": {"S": 93}}], "zero_point_energy_meV_per_atom": 23.0, "vibrational_free_energy_meV_per_atom": {"50 K": 22, "100 K": 16, "200 K": -9, "298 K": -46, "600 K": -203, "1000 K": -470}, "vibrational_entropy_J_per_K_mol_atoms": {"50 K": 5.8, "100 K": 16.3, "200 K": 31.2, "298 K": 40.6, "600 K": 57.7, "1000 K": 70.4}, "isochoric_heat_capacity_J_per_K_mol_atoms": {"50 K": 10.8, "100 K": 19.0, "200 K": 23.1, "298 K": 24.1, "600 K": 24.7, "1000 K": 24.9}, "isochoric_specific_heat_at_298_K_J_per_g_K": 0.266, "mean_on_site_force_constant_N_per_m": {"Ba": 72, "Se": 67, "S": 59}, "rms_displacement_along_one_axis_at_298_K_Å": {"Ba": 0.1, "Se": 0.102, "S": 0.106}, "rms_displacement_along_one_axis_at_0_K_Å": {"Ba": 0.04, "Se": 0.045, "S": 0.057}, "rms_displacement_by_axis_at_298_K_Å": {"Ba": {"a": 0.1, "b": 0.1, "c": 0.1}, "Se": {"a": 0.102, "b": 0.102, "c": 0.103}, "S": {"a": 0.107, "b": 0.106, "c": 0.106}}}, "structure": {"cell": {"a": 9.118, "b": 12.894, "c": 4.558}, "sites": [["Ba", "4g", 0.2446, 0, 0], ["Ba", "4j", 0, 0.2473, 0.5], ["Se", "2c", 0.5, 0, 0.5], ["S", "2d", 0, 0, 0.5], ["S", "4e", 0.25, 0.25, 0]], "relaxed_in": "r²SCAN+rVV10", "starting_structure": "a calculated one from the Alexandria database"}, "ground_state": {"method": "r²SCAN+rVV10", "program": "dft", "energy_above_hull_meV_per_atom": 5, "magnetic_order": "none"}, "notes_on_the_results": {"notes": ["The zone's boundary is listed only where a wave doubles the cell. The softest mode there has 71% of its kinetic energy on Ba and 22% on Se, and moves the atoms mostly along c."]}, "run_times": {"this_property": ["r²SCAN+rVV10 single point (8 atoms, 128 k-points): 17 s on 4 vCPUs (AMD EPYC).", "r²SCAN+rVV10 single point, 55 runs: from 9 s (8 atoms, 128 k-points) to 38 s (32 atoms, 32 k-points) on 16 vCPUs (AMD EPYC), summing to 18 min.", "r²SCAN DFPT permittivity and Born charges with their ground state (8 atoms, 54 k-points, further k-points of its own for the field's response): 15 s on 16 vCPUs (AMD EPYC).", "phonopy, phonon spectrum and thermal properties from given force constants (8 atoms): 2 s on 4 vCPUs (AMD EPYC).", "phonopy, phonon density of states from given force constants (8 atoms): 2 s on 4 vCPUs (AMD EPYC).", "phonopy, phonon dispersion from given force constants (8 atoms): 2 s on 4 vCPUs (AMD EPYC).", "Together these used 4.8 vCPU-hours."]}}